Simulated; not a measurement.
{"formula": "Tl2Zr3OF12", "space_group": "R-3m", "property": "effective masses", "method": {"name": "r²SCAN without spin–orbit coupling or phonons, as the bare bands' conductivity masses, averaged over each edge's carriers at 300 K", "program": "The DFT code and BoltzTraP2 26.3.1"}, "notes": ["A carrier's mass is the harmonic mean over directions.", "The distance to the next band is the least at one k-point, among the states within 0.1 eV of the edge.", "A density-of-states mass gives the effective density of states at 300 K, and can lie under the conductivity mass where a band isn't parabolic.", "Spin–orbit coupling on its heavy atoms can change the masses markedly.", "Values are capped at 50 mₑ. A heavier mass is only rough, and the interpolation's noise can make it far too light.", "Coordinates of k are in the reciprocal axes of the conventional cell.", "The remaining notes are on the crystal's structure and ground state.", "The gap of a halide in r²SCAN is typically 25 to 35% too narrow, by our tests."], "caution": "Some of these results are doubtful; see the notes after them.", "structure": {"cell": {"a": 7.742, "c": 29.855}, "sites": [["Tl", "3a", 0, 0, 0], ["Tl", "3b", 0, 0, 0.5], ["Tl", "6c", 0, 0, 0.1387], ["Zr", "18h", 0.1511, 0.8489, 0.2729], ["O", "6c", 0, 0, 0.2878], ["F", "18f", 0.3517, 0, 0], ["F", "18h", 0.1118, 0.8882, 0.5947], ["F", "18h", 0.1435, 0.8565, 0.2062], ["F", "18h", 0.1645, 0.8355, 0.9254]], "relaxed_in": "r²SCAN", "starting_structure": "a measured one from the Crystallography Open Database"}, "values": {"electron_mass_mₑ": 33, "electron_masses_by_direction_mₑ": {"in the ab plane": 24, "along c": "over 50"}, "electron_density_of_states_mass_mₑ": 23, "effective_density_of_conduction_states_at_300_K_per_cm3": 2.7e+21, "conduction_bottom_at": "Γ", "distance_to_the_next_conduction_band_eV": 0.0, "hole_mass_mₑ": 3.9, "hole_masses_by_direction_mₑ": {"in the ab plane": 2.6, "along c": "over 50"}, "hole_density_of_states_mass_mₑ": 8.1, "effective_density_of_valence_states_at_300_K_per_cm3": 5.8e+20, "valence_top_at": "near k = (0.33, 0.33, 0.33)", "distance_to_the_next_valence_band_eV": 0.38}, "ground_state": {"method": "r²SCAN", "program": "dft", "energy_above_hull_meV_per_atom": 0, "magnetic_order": "none"}, "notes_on_the_results": {"notes": ["Electrons, whose edge lies at Γ: 23.9 mₑ in the ab plane and 150 along c, with a harmonic mean of 33.2. Their density-of-states mass, with all bands and valleys, is 22.9 mₑ. Two bands meet at the edge, to within 5 meV.", "Holes, whose edge lies at a point near k = (0.33, 0.33, 0.33): 2.59 mₑ in the ab plane and 200 along c, with a harmonic mean of 3.85. Their density-of-states mass, with all bands and valleys, is 8.14 mₑ. At the edge's own wavevector, the next band lies 0.52 eV lower. Among the states within 0.1 eV of the edge, that vertical distance falls to about 0.38 eV."], "on_the_method": {"known_error": "We have no test on bands as narrow as its electrons' and holes', whose masses depend strongly on the functional, and whose real carriers often hop as small polarons."}}, "run_times": {"this_property": ["r²SCAN single point with band energies, 5 runs (36 atoms, 25 k-points): from 10 s (bands at 16 k-points) to 87 s (bands at 320 k-points) on 16 vCPUs (AMD EPYC), summing to 3.8 min.", "r²SCAN single point with band energies (36 atoms, 25 k-points, bands at 2 k-points): 13 s on 4 vCPUs (AMD EPYC).", "BoltzTraP2, band interpolation and Boltzmann transport (36 atoms, 6 bands, 224 irreducible k-points): 3 s on 4 vCPUs (AMD EPYC).", "Together these used 62 vCPU-minutes."]}}